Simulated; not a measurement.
{"formula": "TiIrCuZn", "space_group": "F-43m", "property": "Bader charges", "method": {"name": "r²SCAN, with Bader's analysis of the density", "program": "our DFT code", "known_error": "In our tests on over 100 crystals, our DFT code's and VASP's mean charges of an element differed by 0.01 e in the median, and by about 0.3 e at most, in perchlorates, where our DFT code's match a calculation with all the electrons."}, "notes": ["A Bader charge is not an oxidation state: in a salt it's usually smaller, and in an alloy it also counts how the atoms share the space.", "Our own script averages the atoms' charges, and gives any maximum of the density on a bond between two like atoms of a non-metal or metalloid to those atoms.", "Electrons between the atoms, as in an electride, count as an atom's unless the density has a maximum there.", "The values leave out spin–orbit coupling."], "structure": {"cell": {"a": 6.043}, "sites": [["Ti", "4a", 0, 0, 0], ["Ir", "4c", 0.25, 0.25, 0.25], ["Cu", "4d", 0.75, 0.75, 0.75], ["Zn", "4b", 0.5, 0.5, 0.5]], "relaxed_in": "r²SCAN", "starting_structure": "a calculated one from the Open Quantum Materials Database"}, "values": {"mean_charges_e": {"Ti": 1.51, "Ir": -1.58, "Cu": -0.22, "Zn": 0.29}, "mean_basin_volumes_Å3": {"Ti": 9.2, "Ir": 21.6, "Cu": 12.9, "Zn": 11.4}}, "ground_state": {"method": "r²SCAN", "program": "our DFT code", "energy_above_hull_meV_per_atom": 80, "magnetic_order": "none"}, "run_times": {"this_property": ["Our DFT code, r²SCAN single point with Bader charges (4 atoms, 16×16×16 k-mesh): 22 s on 4 vCPUs (Intel Xeon)."]}}